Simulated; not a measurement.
{"fragment": "SiH3SiH2", "formula": "Si2H5", "covered_by": "N(CH3)2*, 5 in the cell, or 4.0 a nm²", "face": "tetragonal WSi₂(112)", "about": "Part of a network of reactions for the thermal atomic layer deposition of WSi2 on itself. The slab was cut from the crystal at rev-vdW-DF2's lattice (a = 3.226, c = 7.858 Å), and is 8.4 Å thick, with its lowest 57% of atoms held and Si outermost. In rev-vdW-DF2 it had the lowest surface energy of 19 endings of 9 low-index faces that aren't polar, each in its smallest cell, at chemical potentials midway between those of the film's equilibria with its two neighbouring solids. In rev-vdW-DF2's tests of this slab with Cl, CO and an adatom, a finer k-mesh than the energies' moved an energy of adsorption by up to 0.005 eV (0.3%), a wider cell (where the site was the same) by 0.04 eV (2.4%), and more held layers by 0.09 eV (5.5%), where the percentages are of those energies' mean size. Its outer atoms shift off their symmetric places, in patterns that lie within 0.02 eV a cell of one another. The film is taken to be this form of the crystal, though it may grow in another, or be amorphous.", "method": "Plane-wave PAW DFT in our DFT code. rev-vdW-DF2 made the structures and vibrations, from starts that learned potentials proposed, and r²SCAN+rVV10, optB88-vdW and RPBE are single points on those structures. optB88-vdW is close kin to rev-vdW-DF2, so their agreement shows little. RPBE has no dispersion, so it binds large fragments too weakly, to the slab and to each other. A star marks what is adsorbed. Energies are electronic, with no zero-point energy unless they say so. PET-MAD ran with D3 dispersion. The slab is W24Si60, with its lowest 48 atoms held, in a cell of 1.24 nm² by 27.5 Å, with a dipole correction. Its k-mesh is 2×2 shifted for structures and 3×3 for energies, which are extrapolated from a Gaussian smearing of 0.2 eV. Each energy had a search for lower electronic states. rev-vdW-DF2's also tested for a magnet, and the other methods have spin only where it found one. In a bond or a structure the slab's atoms are marked (s) and the layer's (l), and z is from the slab's highest atom under the layer alone. Atoms count as bonded within 1.22 times the sum of their covalent radii plus 0.1 Å, and hollows of different stacking aren't told apart. Wavenumbers are with the slab held still, so by the reduced mass the stretch of a bond to one of its atoms is too low, by up to about half where that atom is much the lighter. The layer is held still too, so the stretch of a heavy atom's bond to one of its light atoms can be several times too low. The layer's copies are spectators, and whatever the equation names is added to them. Every structure has that same count, which stay whole on the slab but are arranged anew, and its energy is taken against the layer alone, as its own search arranged it, which needn't be the lowest way. What is added can squeeze the spectators into the rest of a small cell, which can cost more than on a wide face at this coverage. Only a metal atom that is added, bare or in a complex, may bond to spectators, and not if one of its ligands is their like. Any other bond to one counts as another species, and so as another step. Whether such a layer would form, or last at a process's temperature, isn't tested here.", "the_layer_alone_in_rev-vdW-DF2": {"copies_by_their_bonds": {"N to 1 Si": 5}}, "known_errors": ["Against 9 binding energies of H, O and small molecules on Ru, Rh and Ir, derived from measurements, the mean absolute error was 0.33 eV (29% of the mean size) in rev-vdW-DF2, 0.49 (43%) in r²SCAN+rVV10, 0.33 (29%) in optB88-vdW and 0.29 (25%) in RPBE. In rev-vdW-DF2, all of them were too strong. RPBE's error is mostly that of NH₃ and two alkanes, which it binds too weakly or not at all. In rev-vdW-DF2, 7 differences between them of over 0.2 eV (0.61 on average) were 25% off, and 100% had the right sign. So rev-vdW-DF2 missed our pass mark (0.2 eV and 25%, with differences under 50% off and 85% right in sign). Trends between faces are barely tested. No measured case had a halogen, a precursor or a large ligand, or was on Mo or a compound.", "That check is of clean faces. Among spectators only two values were checked, water's binding among O on Ru and CO's barrier to burning among O on Rh (with 0.44 of a layer, against the measured 0.5), and the mean absolute error was 0.18 eV (20% of the mean size) in rev-vdW-DF2, 0.33 (37%) in r²SCAN+rVV10, 0.18 (21%) in optB88-vdW and 0.27 (30%) in RPBE. These are too few for a pass.", "A lower arrangement may exist. A fragment that is no step's reactant has seldom had such a start.", "Of 161 random states and tops on covered faces, a search twice as long from another seed found one lower by over 0.1 eV for 29 (18%), by 1.12 eV at most, and only a higher one for 25. It found one for 1 of the 2 that had none.", "In 14 random cases with no spin in the narrower cells, VASP's r²SCAN+rVV10 gave the saddles' heights over their two ends within 0.008 eV of this program's on average (1.0% of their mean size), and 0.04 eV at worst."], "search": "The learned potential PET-MAD relaxed 68 starts, and then 32 changes to the lowest. Some were set aside, as it broke up (3 starts); it bonded to a spectator (3 starts); one of the slab's atoms left its site (3 starts). Another learned potential relaxed the lowest again. DFT relaxed 4 of the proposed structures.", "reaction": "2 SiH4(g) → SiH3SiH2* + 1.5 H2(g)", "its_energy_eV": {"covered": {"rev-vdW-DF2": -0.45, "r²SCAN+rVV10": -0.51, "optB88-vdW": -0.52, "RPBE": 0.67, "range": "1.19 eV, 221% of their mean size (0.07 eV without RPBE)", "signs": "differ, but only by RPBE's"}, "clean": {"rev-vdW-DF2": -0.96, "r²SCAN+rVV10": -1.01, "optB88-vdW": -0.98, "RPBE": -0.41}}, "rise_from_the_clean_face_eV": {"rev-vdW-DF2": 0.51, "r²SCAN+rVV10": 0.5, "optB88-vdW": 0.45, "RPBE": 1.08, "range": "0.63 eV, 99% of their mean size (0.06 eV without RPBE)", "signs": "agree"}, "in_rev-vdW-DF2": {"bonded": "Si to 1 Si", "bonded_on_the_clean_face": "Si to 1 Si", "bonds_to_the_slab_Å": {"Si1–Si(s)": [2.39]}, "own_bonds_Å": {"Si1–H2": 1.5, "Si1–H3": 1.5, "Si1–Si4": 2.36, "Si4–H5": 1.49, "Si4–H6": 1.5, "Si4–H7": 1.5}, "bader_charge_e": -0.1, "bader_charges_e": {"Si1": 1.27, "H2": -0.64, "H3": -0.64, "Si4": 1.86, "H5": -0.65, "H6": -0.65, "H7": -0.65}, "work_function_eV": {"the_layer_alone": 3.69, "with_it": 3.97}, "wavenumbers_cm-1": "68 78 113 153 169 236 402 419 463 494 653 678 853 907 917 927 2115 2123 2133 2143 2153", "to_the_nearest_spectators_Å": ["H2–H(l) 2.20", "H3–H(l) 2.33", "Si1–H(l) 2.81"], "structure_Å": "Si1 0.00 0.00 2.23; H2 -1.46 -0.30 2.38; H3 0.10 1.49 2.34; Si4 0.93 -0.83 4.23; H5 2.40 -0.59 4.37; H6 0.26 -0.14 5.38; H7 0.69 -2.30 4.39; Si(s) 0.66 -0.51 -0.01; H(l) -3.55 -0.05 1.75; H(l) -1.33 3.05 3.32; H(l) 2.14 1.80 1.98"}, "run_times": ["a search for a fragment's layers with the learned potential PET-MAD (165 atoms): 5,395 s on 16 vCPUs (AMD EPYC).", "anneals by molecular dynamics, and relaxations with a learned potential, and not DFT (129 atoms): 86 s on one shared H100.", "relaxations with a learned potential, and not DFT, 2 runs (129 to 136 atoms): 1 to 2 s each on one shared H100.", "rev-vdW-DF2 relaxation of a slab in our DFT code, 9 runs (129 to 136 atoms): 134 to 363 s each on 16 vCPUs (AMD EPYC).", "rev-vdW-DF2 single point on a slab in our DFT code, with a search for lower electronic states, 4 runs (129 to 136 atoms): 40 to 313 s each on 16 vCPUs (AMD EPYC).", "a search for a fragment's poses with the learned potential PET-MAD (91 atoms): 154 s on 16 vCPUs (AMD EPYC).", "a search for a fragment's poses among spectators with the learned potential PET-MAD (136 atoms): 950 s on 16 vCPUs (AMD EPYC).", "r²SCAN+rVV10 single point on a slab in our DFT code, with a search for lower electronic states, 2 runs (129 to 136 atoms): 128 to 212 s each on 16 vCPUs (AMD EPYC, Intel Xeon).", "optB88-vdW single point on a slab in our DFT code, with a search for lower electronic states, 2 runs (129 to 136 atoms): 43 to 52 s each on 16 vCPUs (AMD EPYC).", "RPBE single point on a slab in our DFT code, with a search for lower electronic states, 2 runs (129 to 136 atoms): 33 to 35 s each on 16 vCPUs (AMD EPYC).", "rev-vdW-DF2 force constants of an adsorbate by finite differences in our DFT code, 2 runs (136 atoms): 273 to 280 s each on 16 vCPUs (AMD EPYC)."]}